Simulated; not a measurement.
{"formula": "Hf2CoIr2CuGa2", "space_group": "P-4m2", "property": "electric field gradients and quadrupole couplings", "method": {"name": "r²SCAN", "program": "dft", "known_error": "These runs use the DFT code's usual PAW data, as the ground state did."}, "notes": ["The gradients are for atoms at rest. Vzz is the tensor's principal value of largest size. A coupling is the size of eQVzz/h, for the isotope's tabulated quadrupole moment Q (Stone, IAEA, INDC(NDS)-0833, 2021). A site's number counts its element's sites in the structure's order.", "Spin–orbit coupling is left out, which can move the gradients at and beside Hf and Ir. In our tests it moved some heavy elements' by next to nothing, and Bi's in Bi₂Se₃ by over half.", "The gradients are those of the magnetic state, whose order, uneven filling of the orbitals or slight distortion can give a site a gradient or an asymmetry that the structure's symmetry forbids. Where it makes a site's atoms differ, the largest is given. An NQR line leaves out the hyperfine field of that order, which would split it.", "The remaining notes are on the crystal's structure and ground state.", "r²SCAN puts the magnetic metals Cr, Fe and Co too low in energy beside many of their compounds, so one that has been made can seem unstable, most of all where that element is among its competing phases.", "r²SCAN can give a metal moments that are too large, or that the real one lacks, and can choose the wrong order."], "caution": "Some of these results are doubtful; see the notes after them.", "structure": {"cell": {"a": 4.396, "c": 6.245}, "sites": [["Hf", "2g", 0, 0.5, 0.2478], ["Co", "1a", 0, 0, 0], ["Ir", "1b", 0.5, 0.5, 0], ["Ir", "1d", 0, 0, 0.5], ["Cu", "1c", 0.5, 0.5, 0.5], ["Ga", "2g", 0, 0.5, 0.7531]], "relaxed_in": "r²SCAN", "starting_structure": "a calculated one from the Open Quantum Materials Database"}, "values": {"sites": {"Hf": {"Vzz_1e21_V_per_m2": -2.6, "asymmetry": 0.95, "isotope": "177Hf", "quadrupole_coupling_size_MHz": 212, "highest_NQR_line_MHz": 41.0}, "Co": {"Vzz_1e21_V_per_m2": 0.15, "asymmetry": 0.0, "isotope": "59Co", "quadrupole_coupling_size_MHz": 1.55, "highest_NQR_line_MHz": 0.332}, "Ir1": {"Vzz_1e21_V_per_m2": 3.44, "asymmetry": 0.0, "Vzz_axis": "along c", "isotope": "191Ir", "quadrupole_coupling_size_MHz": 67.8, "highest_NQR_line_MHz": 33.9}, "Ir2": {"Vzz_1e21_V_per_m2": -3.34, "asymmetry": 0.0, "Vzz_axis": "along c", "isotope": "191Ir", "quadrupole_coupling_size_MHz": 65.9, "highest_NQR_line_MHz": 33.0}, "Cu": {"Vzz_1e21_V_per_m2": null}, "Ga": {"Vzz_1e21_V_per_m2": -0.57, "asymmetry": 0.51, "isotope": "69Ga", "quadrupole_coupling_size_MHz": 2.34, "highest_NQR_line_MHz": 1.22}}}, "ground_state": {"method": "r²SCAN", "program": "dft", "energy_above_hull_meV_per_atom": 61, "magnetic_order": "antiferromagnetic"}, "notes_on_the_results": {"notes": ["In 10²¹ V/m², Vzz comes out as −0.12 (asymmetry 0.00) at Cu. That isn't given as a value, since it changes much with the k-points.", "At Ir1, a coarser mesh of k-points changes the gradient by 6%.", "By Löwdin's projections in the DFT code, Ir1's d orbitals hold 8.04 electrons, and dxy + dx²−y² − (dxz + dyz)/2 − dz² is −0.04, with z along the axis of Vzz; Ir2's d orbitals hold 8.08 electrons, and dxy + dx²−y² − (dxz + dyz)/2 − dz² is +0.05, with z along the axis of Vzz. These counts move charge from anions to cations, so they compare only between sites with like neighbours, and to about 0.03 electron. A positive imbalance makes Vzz more positive, but uneven p orbitals, which aren't counted, often outweigh it.", "The gradient at Ir1 and Ir2 is less sure than the known error says.", "At Hf, Co and Ga, a coarser mesh of k-points may change the gradient by up to a quarter, or by 0.04 × 10²¹ V/m² where it is small.", "Where the asymmetry is near 1, Vzz's sign and axis say little."]}, "run_times": {"this_property": ["r²SCAN single point with electric field gradients (16 atoms, 768 k-points, spin-polarised): 4.2 min on 16 vCPUs (Intel Xeon).", "r²SCAN single point with electric field gradients on a coarser k-mesh as a check (16 atoms, 360 k-points, spin-polarised): 5.3 min on 4 vCPUs (Intel Xeon).", "r²SCAN single point (16 atoms, 360 k-points, spin-polarised): 2.2 min on 16 vCPUs (AMD EPYC).", "Together these used 2.1 vCPU-hours."]}}